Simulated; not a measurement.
{"formula": "Ag2ZnSiS4", "space_group": "Pmn2_1", "property": "self-trapping of a carrier as a small polaron", "of": {"carrier": "hole"}, "method": {"name": "r²SCAN supercell at one k-point, searched from several distortions in PBEsol, with the carrier's self-interaction avoided by taking its energy from an orbital of the distorted, neutral cell and its forces from a run with a twentieth of it, and corrected for the cell's size", "program": "VASP 6.6.1, with our DFT code for the permittivities, and pydefect 0.10.1 for the correction", "known_error": "In 34 cases in oxides and halides, of which only three were free holes, it agreed with measurement on whether a carrier traps itself."}, "notes": ["A starting distortion around a single atom was calculated for S and Ag, and for no other element.", "Only a few of the crystal's bonds and sites were distorted, so a trap elsewhere isn't ruled out.", "The remaining notes are on the crystal's structure and ground state.", "r²SCAN puts Cu's and Ag's filled d levels too high, so such a compound's gap is typically 0.6 to 1.1 eV too narrow, and can close."], "values": {"trapping_energy_eV": 0.0}, "structure": {"cell": {"a": 7.321, "b": 7.045, "c": 6.444}, "sites": [["Ag", "4b", 0.2395, 0.1662, 0], ["Zn", "2a", 0, 0.3614, 0.4809], ["Si", "2a", 0, 0.6637, 0.9849], ["S", "2a", 0, 0.3909, 0.8452], ["S", "2a", 0, 0.6522, 0.3152], ["S", "4b", 0.2387, 0.8196, 0.8904]], "relaxed_in": "r²SCAN", "starting_structure": "a calculated one from the Open Quantum Materials Database"}, "ground_state": {"method": "r²SCAN", "program": "our DFT code", "energy_above_hull_meV_per_atom": 14, "magnetic_order": "none"}, "notes_on_the_results": {"notes": ["The supercell has 48 atoms, and its images lie 9.5 Å apart. In that cell, at one mean-value k-point, away from Γ, VASP relaxed six starting distortions with PBEsol, and then with r²SCAN the lowest that stayed localised and the likeliest that didn't. In r²SCAN, at that k-point, the undistorted cell's highest filled orbital is 56% on S and 42% on Ag, counting only what lies within spheres about the atoms.", "No self-trapped hole was found. Held on and around one S (one with 2 Ag, 1 Si and 1 Zn neighbours), it costs 0.16 eV more than a free hole at the valence-band top, and is on the verge of spreading out. So the trapping energy is given as 0. A large polaron, wider than the cell, isn't ruled out.", "The remaining notes are on the crystal's structure and ground state.", "The crystal lies 14 meV per atom above another structure of this formula, one from the Materials Project in space group Pc."]}, "run_times": {"this_property": ["Our DFT code, r²SCAN single point (16 atoms, 36 k-points): 12 s on 4 vCPUs (AMD EPYC).", "Our DFT code, r²SCAN DFPT Γ-point phonons, permittivity and Born charges with their ground state (16 atoms, 48 k-points, 150-point k-mesh for the density and further k-points of its own for the field's response): 2.2 min on 16 vCPUs (AMD EPYC).", "pydefect, finite-size charge corrections, 6 runs: 2 to 3 s each on 4 vCPUs (AMD EPYC), summing to 13 s."]}}